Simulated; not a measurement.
{"formula": "GaBO3", "space_group": "R-3c", "property": "Seebeck coefficient against doping and temperature", "of": {"carriers": "holes"}, "method": {"name": "Boltzmann equation at a constant relaxation time, on r²SCAN's bands with spin–orbit coupling", "program": "The DFT code and BoltzTraP2 26.3.1"}, "notes": ["BoltzTraP2 interpolated the bands from 256 k-points that symmetry leaves distinct, and misses further points near the edges by about 1 meV.", "Each mass is that of one parabolic band with as many holes and the same conductivity or Seebeck coefficient.", "The values without an axis are for grains of all orientations side by side.", "While one sign of carrier conducts, the coefficient depends on how the relaxation time changes with energy, and not on its length. The second set of values has scattering in proportion to the density of states, which in doped crystals missed measurements by more, nearly always falling short, and sometimes had the wrong sign.", "Doping only moves the Fermi level in the static crystal's bands, which is crude at 10²¹ per cm³. Phonon drag and polarons are left out, and whether the crystal can be so doped or so heated isn't calculated.", "The remaining notes are on the crystal's structure and ground state.", "The gap in r²SCAN is typically 20 to 30% too narrow, by our tests."], "caution": "Some of these results are doubtful; see the notes after them.", "values": {"net_doping_per_cm3": [1e+18, 1e+19, 1e+20, 1e+21], "seebeck_coefficient_microvolt_per_K": {"300 K": [798, 600, 403, 214], "600 K": [874, 676, 478, 281], "900 K": [906, 707, 509, 311]}, "seebeck_coefficient_with_scattering_by_density_of_states_microvolt_per_K": {"300 K": [715, 517, 322, 148], "600 K": [835, 637, 439, 249], "900 K": [891, 693, 495, 300]}, "seebeck_coefficient_by_axis_microvolt_per_K": {"a": {"300 K": [800, 601, 404, 215], "600 K": [869, 671, 472, 275], "900 K": [897, 699, 500, 302]}, "c": {"300 K": [795, 597, 400, 213], "600 K": [890, 692, 494, 298], "900 K": [928, 730, 532, 334]}}, "conductivity_over_relaxation_time_1e18_per_ohm_m_s": {"300 K": [0.012, 0.12, 1.2, 11], "600 K": [0.0092, 0.092, 0.92, 9.0], "900 K": [0.0078, 0.078, 0.78, 7.7]}, "conductivity_over_relaxation_time_by_axis_1e18_per_ohm_m_s": {"a": {"300 K": [0.013, 0.13, 1.3, 13], "600 K": [0.01, 0.1, 1.0, 10], "900 K": [0.0086, 0.085, 0.85, 8.3]}, "c": {"300 K": [0.0083, 0.083, 0.83, 7.8], "600 K": [0.0069, 0.069, 0.68, 6.7], "900 K": [0.0064, 0.064, 0.64, 6.3]}}, "fermi_level_below_the_valence_band_top_eV": {"300 K": [-0.17, -0.11, -0.05, 0.02], "600 K": [-0.4, -0.28, -0.16, -0.04], "900 K": [-0.65, -0.48, -0.3, -0.11]}, "conductivity_mass_in_electron_masses": {"300 K": [2.4, 2.4, 2.4, 2.5], "600 K": [3.1, 3.1, 3.1, 3.1], "900 K": [3.6, 3.6, 3.6, 3.7]}, "seebeck_mass_in_electron_masses": {"300 K": [11, 11, 11, 11], "600 K": [9.5, 9.5, 9.5, 9.4], "900 K": [8.1, 8.1, 8.1, 8.0]}, "highest_power_factor_over_relaxation_time_1e10_W_per_m_K2_s": {"300 K": 51, "600 K": 71, "900 K": 74}, "doping_at_that_power_factor_per_cm3": {"300 K": 1e+21, "600 K": 1e+21, "900 K": 1e+21}, "seebeck_coefficient_at_that_power_factor_microvolt_per_K": {"300 K": 214, "600 K": 281, "900 K": 311}, "gap_of_these_bands_eV": 5.03}, "structure": {"cell": {"a": 4.572, "c": 14.198}, "sites": [["Ga", "6b", 0, 0, 0], ["B", "6a", 0, 0, 0.25], ["O", "18e", 0.301, 0, 0.25]], "relaxed_in": "r²SCAN", "starting_structure": "a measured one from the Crystallography Open Database"}, "ground_state": {"method": "r²SCAN", "program": "dft", "energy_above_hull_meV_per_atom": 0, "magnetic_order": "none"}, "notes_on_the_results": {"notes": ["The bands have a gap of 5.03 eV, against a gap of 5.03 eV without spin–orbit coupling.", "Within 0.3 eV of their top, the valence bands have maxima at Γ (one valley, shared by 2 bands) and at a point near k = (0.28, 0.28, 0) (6 valleys, 0.01 eV lower). Here k is in the reciprocal axes of the conventional cell. Valleys with a barrier of under 15 meV between them count as one.", "The highest power factor is sought among the dopings of 10¹⁷ to 10²¹ per cm³ that give the coefficient the carriers' own sign, and leave the Fermi level within 0.5 eV of the gap. At 300, 600 and 900 K it is still rising at one of those limits."], "on_the_method": {"known_error": "In our only tests with gaps over 1 eV in r²SCAN, on three oxides and TiCoSb, whose gaps reach 2.2 eV, it fell short of all 14 measured coefficients, typically by a third."}}, "run_times": {"this_property": ["r²SCAN+SOC single point with band energies, 3 runs (10 atoms, 100 k-points): from 6 s (bands at 28 k-points) to 18 s (bands at 201 k-points) on 16 vCPUs (AMD EPYC), summing to 34 s.", "BoltzTraP2, band interpolation and Boltzmann transport (10 atoms, 7 bands, 256 irreducible k-points): 10 s on 4 vCPUs (AMD EPYC).", "BoltzTraP2, band interpolation and search for valleys (10 atoms, 7 bands, 256 irreducible k-points): 4 s on 4 vCPUs (AMD EPYC).", "Together these used 10 vCPU-minutes."]}}